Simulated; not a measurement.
{"material": "A free film of polar orthorhombic (Pca2₁) HfO2 with (101) faces, 8 layers of cations thick, at -3% biaxial strain, with 1 × (OH⁻ added on the polarisation's positive face and H⁺ added on its negative one) in the cell", "series": ["A free film of polar orthorhombic (Pca2₁) HfO2 with (101) faces, 8 layers of cations thick, with 1 × (OH⁻ added on the polarisation's positive face and H⁺ added on its negative one) in the cell. What changes is the strain.", "A free film of polar orthorhombic (Pca2₁) HfO2 with (101) faces, 8 layers of cations thick, at -3% biaxial strain. What changes is what cancels the polarisation's bound charge.", "A free film of a compound in the phase polar orthorhombic (Pca2₁) with (101) faces, 8 layers of cations thick, at -3% biaxial strain, with 1 × (OH⁻ added on the polarisation's positive face and H⁺ added on its negative one) in the cell. What changes is the compound."], "method": "Plane-wave PAW DFT in VASP 6.6.1, with static nuclei and a 600 eV cutoff, on a neutral periodic film of Hf16O33H2 with 14 Å of vacuum and a dipole correction. It was cut from the crystal's r²SCAN+rVV10 structure (indexed on a cell of 5.225, 5.015 and 5.038 Å at 90.0°, 90.0° and 90.0°), with a face of 4.864 × 7.040 Å at 90.0°. Energies are on a 2×1 k-mesh that is shifted off Γ. Levels are on a 2×2 one with Γ, which can miss a band's edge, and so are HSE06's energies, as differences from r²SCAN+rVV10's. One-shot HSE06 is HSE06's energy and levels on r²SCAN+rVV10's orbitals, without self-consistency. There is no vibrational energy, substrate or electrode. The learned potential PET-MAD, with an electrostatic term of ours, relaxed 792 arrangements of a face on 1 cut of the crystal, with the inside held, and then 31 whole films. It also relaxed 2 starts made from the forms that like films take at another thickness or strain, in a smaller cell or in a like compound. With steps from PET-MAD, r²SCAN+rVV10 relaxed 1 structure. No larger cell was searched, and no other phase unless this film or a like one fell into it. Every atom was free, with no symmetry. The other functionals' values are single points on that structure and on its crystal's. By our own marks, a film keeps its phase if at most a twentieth of its middle layers' bonds break, as few are new, and as vectors they lie within 0.35 Å of the crystal's on average. A bond that moves by over 1.2 Å counts as broken.", "known_errors": ["We have no measured energy for this sort of ending.", "The crystals' ionisation energies in HSE06, one-shot or self-consistent, against 9 from photoemission on oxides and GaN: 7% off on average (our mark is 10%), and 3 are too large in size; the changes between them are 71% off (mark 50%), and 24 of 27 go the right way. This missed our marks.", "A search with twice the effort, from another seed, found a lower form, by over 0.02 J/m², in 3 of 34 films with an ending or moved ions that keep their phase. The largest gain was 0.09 J/m², or 8% of their mean surface energy.", "The records give the forms so found, but a film with no such start may have missed as much.", "With hydrogen on the faces, the levels depend on which of several nearly tied arrangements is lowest. In 33 of our first 94 watered films with several forms, those within 0.1 eV of each other differed by over 0.5 eV in the vacuum's step, and by up to 1.9 eV, or 30% of an ionisation energy.", "In PBEsol, Quantum ESPRESSO's energies for each area differ from VASP's by 1.1% on average, in 82 of our bare films.", "On average over the 348 of our bare HfO2 films that had both, one-shot HSE06 differs from self-consistent HSE06 by 0.3% in the energy for each area, +0.05 eV (+0.6%) in the ionisation energy and +0.13 eV (+2.5%) in the gap.", "Another code, our DFT code, with its own PAW files, puts the polar, antipolar and tetragonal crystals' r²SCAN+rVV10 energies over the monoclinic's within 2.1 meV per cation of VASP's, and within 3.5%."], "doubts": ["Some of these results are doubtful; see the notes after them."], "thickness_at_the_crystal's_density_nm": 1.49, "r²SCAN+rVV10_phase": "Of the 81 bonds that its middle has as cut, it has broken 0, and it has made 0 new. As vectors they lie 0.10 Å from the crystal's. The coordination there is 6.8. So it keeps its phase.", "energies": {"about": "The film's energy over that of its crystal under the same strain and the gases, for the area of its two faces, so it's their mean. The cell takes up 1 H2O, as free molecules at 0 K.", "surface_energy_J_per_m2": {"r²SCAN+rVV10": 1.434, "r²SCAN": 1.212, "PBEsol": 1.124, "LDA": 1.29, "one-shot HSE06": 1.132, "HSE06": 1.127, "spread_as_percent_of_the_main_value": 22}, "the_compound's_usual_phase": "monoclinic (P2₁/c)", "the_film's_energy_over_that_phase's_crystal_and_the_gases_meV_per_cation": {"r²SCAN+rVV10": 511.8, "r²SCAN": 481.2, "PBEsol": 440.6, "LDA": 436.1, "one-shot HSE06": 462.3, "HSE06": 461.4}, "its_own_crystal's_part_of_that_meV_per_cation": {"r²SCAN+rVV10": 128.6, "r²SCAN": 157.5, "PBEsol": 140.3, "LDA": 91.5, "one-shot HSE06": 159.9, "HSE06": 160.3}, "energy_of_the_change_from_the_bare_film_eV": {"for": "each pair of charges", "r²SCAN+rVV10": -4.239, "r²SCAN": -3.928, "PBEsol": -3.786, "LDA": -4.365, "one-shot HSE06": -3.577, "HSE06": -3.559, "methods_agree_on_the_sign": "yes"}}, "r²SCAN+rVV10_stress": {"about": "The film's stress beyond its crystal's, as the mean of its two faces. It's positive where a face would shrink, and x is along the cell's first axis.", "surface_stress_N_per_m": {"xx": 1.85, "yy": 5.83, "xy": -1.39}, "the_crystal's_own_GPa": {"xx": -14.29, "yy": -13.89, "xy": 0.06}}, "r²SCAN+rVV10_polarisation": {"the_crystal's_bound_charge_by_formal_charges": "0.97 e on each face of the cell (46 μC/cm²), positive on the bottom", "opposite_charge_of_the_moved_ions_e": 1, "cations'_mean_shift_against_the_anions_along_x_y_and_the_normal_A": {"in_the_crystal": [0.0, -0.204, -0.227], "in_the_film's_middle": [-0.001, -0.227, -0.248]}, "about_that_shift": "The film's is the crystal's, plus the mean change in each middle cation's offset from the centre of the 8 anions that are its nearest in the unstrained crystal.", "that_shift_in_the_middle_along_the_crystal's_as_percent_of_it": 111}, "levels_eV": {"the_top's_vacuum_over_the_bottom's": {"r²SCAN+rVV10": -0.08, "r²SCAN": -0.09, "PBEsol": -0.07, "LDA": -0.03, "HSE06": -0.16}, "about_the_edges": "Against the vacuum beside each face. The film's own edges are its last filled and first empty levels, wherever in the film they lie. The crystal's edges are those of the bulk, placed by the mean potential at the middle layers' cations, so they leave out surface states and confinement.", "the_film's_own_edges": {"r²SCAN+rVV10": {"top": {"ionisation_energy": 6.04, "electron_affinity": 1.77}, "bottom": {"ionisation_energy": 6.12, "electron_affinity": 1.85}, "gap": 4.27}, "one-shot HSE06": {"top": {"ionisation_energy": 6.8, "electron_affinity": 1.33}, "bottom": {"ionisation_energy": 6.88, "electron_affinity": 1.42}, "gap": 5.47}, "HSE06": {"top": {"ionisation_energy": 6.72, "electron_affinity": 1.39}, "bottom": {"ionisation_energy": 6.88, "electron_affinity": 1.55}, "gap": 5.33}}, "the_crystal's_edges": {"r²SCAN+rVV10": {"top": {"ionisation_energy": 6.37, "electron_affinity": 1.42}, "bottom": {"ionisation_energy": 6.45, "electron_affinity": 1.5}, "gap": 4.95}, "one-shot HSE06": {"top": {"ionisation_energy": 7.11, "electron_affinity": 0.95}, "bottom": {"ionisation_energy": 7.19, "electron_affinity": 1.03}, "gap": 6.16}, "HSE06": {"top": {"ionisation_energy": 7.01, "electron_affinity": 0.93}, "bottom": {"ionisation_energy": 7.17, "electron_affinity": 1.08}, "gap": 6.09}}, "change_in_the_crystal's_ionisation_energy_from_the_bare_film_as_the_faces'_mean": {"r²SCAN+rVV10": -0.39, "one-shot HSE06": -0.39, "HSE06": -0.41, "methods_agree_on_the_sign": "yes"}}, "r²SCAN+rVV10_structure": {"about": "Coordinations are Hoppe's effective ones, with their weighted bond lengths. An anion's charge is Bader's, with its hydrogens'. A face's anions are those down to 1.2 Å under its outer layer of cations.", "space_group_within_0.05_A": "P1", "its_cut_leaves_two_like_faces": false, "the_crystal": {"coordination": 6.8, "bond_A": 2.108, "bader_charge_e": 2.65, "anions": ["4 O on 3 cations at 2.08 Å, -1.32 e", "4 O on 4 cations at 2.15 Å, -1.33 e"]}, "layers_of_cations_from_the_top": {"coordination": [5.2, 6.4, 6.8, 6.7, 6.7, 6.8, 6.8, 5.2], "bond_A": [2.054, 2.098, 2.109, 2.108, 2.109, 2.119, 2.138, 2.054], "bader_charge_e": [2.59, 2.64, 2.65, 2.65, 2.65, 2.65, 2.63, 2.59]}, "spacings_between_them_A": [1.694, 1.945, 1.839, 1.864, 1.866, 1.841, 1.715], "their_changes_from_the_crystal's_percent": [-9.1, 4.4, -1.3, 0.1, 0.2, -1.2, -8.0], "each_face's_anions_and_any_foreign_ones_inside": {"top": ["1 O on 2 cations at 1.96 Å, -1.25 e", "3 O on 3 cations at 2.11 Å, -1.31 e", "1 OH on 2 cations at 2.19 Å, -0.69 e"], "bottom": ["1 O on 2 cations at 2.00 Å, -1.27 e", "2 O on 3 cations at 2.17 Å, -1.32 e", "1 OH on 2 cations at 2.20 Å, -0.69 e"]}, "cell_A": [[4.864, 0.0, 0.0], [0.0, 7.04, 0.0], [0.0, 0.0, 29.1]], "fractional_positions": {"O": "0.9137 0.9448 0.7600; 0.5777 0.4439 0.7316; 0.0862 0.5771 0.7226; 0.4657 0.9609 0.7222; 0.0827 0.1949 0.6923; 0.4697 0.7016 0.6613; 0.9276 0.8328 0.6610; 0.5545 0.2205 0.6587; 0.9381 0.4615 0.6280; 0.5575 0.9645 0.5976; 0.0921 0.0920 0.5970; 0.4659 0.4764 0.5939; 0.0914 0.7233 0.5647; 0.4673 0.2237 0.5329; 0.9295 0.3543 0.5325; 0.5620 0.7364 0.5306; 0.9264 0.9856 0.5020; 0.0992 0.6224 0.4697; 0.5590 0.4834 0.4691; 0.4573 0.9971 0.4661; 0.1034 0.2458 0.4390; 0.9175 0.8980 0.4079; 0.4651 0.7511 0.4057; 0.5709 0.2540 0.4001; 0.9165 0.5180 0.3803; 0.1089 0.1899 0.3454; 0.4466 0.5293 0.3413; 0.5685 0.0124 0.3350; 0.1255 0.8228 0.3243; 0.8595 0.5351 0.2897; 0.4070 0.3093 0.2696; 0.8728 0.1301 0.2663; 0.3629 0.8088 0.2459", "H": "0.1137 0.9406 0.7597; 0.8128 0.2021 0.2400", "Hf": "0.7268 0.1846 0.7226; 0.7424 0.7158 0.7187; 0.2646 0.4488 0.6695; 0.2846 0.9742 0.6553; 0.7424 0.7002 0.6004; 0.7395 0.2395 0.5908; 0.2784 0.9628 0.5367; 0.2844 0.4970 0.5280; 0.7444 0.2200 0.4718; 0.7383 0.7594 0.4648; 0.2832 0.4809 0.4103; 0.2848 0.0234 0.3980; 0.7601 0.7482 0.3504; 0.7365 0.2973 0.3314; 0.2664 0.0407 0.2829; 0.2554 0.5792 0.2811"}}, "notes_on_the_results": {"doubts": ["The bare film that its change counts from is only metastable, 0.24 J/m² over one that has left the phase, in r²SCAN+rVV10."]}, "run_times": ["a crystal's r²SCAN+rVV10 relaxation in VASP, with steps from PET-MAD, 2 runs (12 atoms): 430 to 468 s each on 8 vCPUs (AMD EPYC).", "a search of the faces with the learned potential PET-MAD, 5 runs (48 to 51 atoms): 242 to 479 s each on 16 vCPUs (AMD EPYC, Intel Xeon).", "a film's r²SCAN+rVV10 relaxation in VASP, with steps from PET-MAD, 14 runs (48 to 51 atoms): 353 to 2,183 s each on 16 vCPUs (AMD EPYC, Intel Xeon).", "relaxations with the learned potential PET-MAD, 6 runs (48 to 51 atoms): 48 to 163 s each on 8 vCPUs (AMD EPYC, Intel Xeon).", "a film's single points in VASP, in r²SCAN+rVV10, r²SCAN, PBEsol and the LDA, with Bader's charges by critic2, 2 runs (48 to 51 atoms): 449 to 697 s each on 16 vCPUs (Intel Xeon).", "a film's one-shot HSE06 single point in VASP, after one in r²SCAN+rVV10, 2 runs (48 to 51 atoms): 468 to 469 s each on 16 vCPUs (Intel Xeon).", "a film's HSE06 single point in VASP, after one in r²SCAN+rVV10, 2 runs (48 to 51 atoms): 4,432 to 6,642 s each on 32 vCPUs (AMD EPYC).", "a crystal's single points in VASP, in r²SCAN+rVV10, r²SCAN, PBEsol and the LDA, with Bader's charges by critic2, 3 runs (12 atoms): 151 to 257 s each on 8 vCPUs (AMD EPYC).", "a crystal's one-shot HSE06 single point in VASP, after one in r²SCAN+rVV10, 4 runs (12 atoms): 124 to 227 s each on 8 vCPUs (AMD EPYC).", "a crystal's HSE06 single point in VASP, after one in r²SCAN+rVV10, 4 runs (12 atoms): 583 to 1,052 s each on 32 vCPUs (AMD EPYC).", "a crystal's r²SCAN+rVV10 relaxation in VASP, with steps from PET-MAD (12 atoms): 473 s on 16 vCPUs (AMD EPYC).", "a crystal's single points in VASP, in r²SCAN+rVV10, r²SCAN, PBEsol and the LDA, with Bader's charges by critic2 (12 atoms): 176 s on 16 vCPUs (AMD EPYC).", "a molecule's r²SCAN+rVV10 relaxation in VASP, and its single points in the other functionals (3 atoms): 457 s on 16 vCPUs (AMD EPYC)."]}